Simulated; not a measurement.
{"material": "amorphous SiO₂/largely crystalline HfO₂ with an oxide layer of 75% Be and 25% Ti", "family": "dipole layers between amorphous silica and largely crystalline hafnia", "design": {"dopant": "Ti", "codopant": "Be", "share": 75}, "added_cations_1e14_per_cm2": {"Be": 5.44, "Ti": 1.81}, "method": "Learned potentials made this structure. NEP89 quenched the two films, and PET-MAD relaxed them, and then, with every mass set to 25 u, melted the middle of the stack at 5000 K, held it at 3200 K for 4.5 ps, cooled it to 1400 K in 9 ps and then to 100 K, and relaxed it. r²SCAN at 500 eV (PAW, Γ point, dipole correction) then relaxed it for up to 12 steps, towards 0.12 eV/Å. Atoms tagged 0 stayed where the potentials put them, and those tagged 2 moved as one body. The undoped stacks' and crystalline oxides' values were calculated beforehand in the DFT code, with the same PAW files. A threshold shift is the vacuum step of a blank, which is the same stack with a layer of HfO₂, less this stack's.", "check_against_measurements": "This method missed its check: for six elements, differences between mean shifts were 0.32 V off, where 0.25 was allowed and predicting no change gives 0.44. That supports a large change's direction, and not its size. The other quantities are unchecked. No measured shift was compared for Be. Measured with Ti alone, in other stacks: about +0.25 V for 1 nm of its oxide (Maeng et al., Applied Physics Letters 96, 082905, 2010).", "limits": "There is no silicon channel, gate metal or fixed charge, and the layer was put at the interface by hand. The potentials have no explicit long-range electrostatics. PET-MAD's energies favour large dipoles more than r²SCAN's do, so it probably exaggerates differences between layers. The slab's free faces can set its gap. The melt's height is fixed by an assumed volume for each oxide, which the added thickness mostly repeats.", "note": "This is one small glass. Its step scatters from glass to glass by 0.6 to 1.2 V, depending on the layer, so only the mean of many is a prediction. A state's shares are as the DFT code divides it among the atoms, and another division would give other shares.", "zero_of_the_shifts": "The blank only adds HfO₂ to HfO₂, which should shift nothing, yet its vacuum step lies 0.26 ± 0.05 V from that of the stack with no layer, for an unknown cause. So the zero of these shifts is unsure by about that much, and those from the blank were mostly more negative than the measured ones.", "threshold_shift_of_all_cells_V": {"mean": 0.125, "standard_error": 0.074, "cells": 128, "mean_from_the_stack_with_no_layer": 0.389}, "r2SCAN": {"vacuum_step_hafnia_less_silica_eV": -0.707, "slab_gap_eV": 3.316, "highest_filled_state_shares": {"O": 0.95, "Si": 0.0, "Hf": 0.04, "Ti": 0.0, "Be": 0.0}, "lowest_empty_state_shares": {"O": 0.23, "Si": 0.0, "Hf": 0.09, "Ti": 0.68, "Be": 0.0}, "threshold_shift_V": -0.842, "largest_force_left_eV_per_angstrom": 0.046, "dopants": {"Be": {"effective_coordination_number": 3.19, "oxygen_bond_angstrom": 1.578, "share_of_its_oxygens_on_Si": 0.5, "share_of_its_oxygens_on_Hf": 0.67}, "Ti": {"effective_coordination_number": 4.43, "oxygen_bond_angstrom": 1.856, "share_of_its_oxygens_on_Si": 0.11, "share_of_its_oxygens_on_Hf": 0.89}}, "Si_O_Si_bridges": 43, "oxygens_on_one_Si": 11, "O_O_bonds": 0}, "structure_from_the_learned_potentials": {"cell_angstrom": [10.5, 10.5, 28.0], "elements": "O O Si O O O O O O O Si O O O Si Si O O Si Si O O Si Si O O Si O Si Si O Si Si Si Si Si O Si Si O Si O Si O O O O O Si O O O O O O Si O O O O O O O Si O O Si O O O O O Hf O O Hf O O O O O Hf Hf Hf O Hf O O O O Hf O O O Hf O O Hf Hf O O O O O O O Hf O O O Hf Hf Hf O O O O O O O O Hf O O O Hf Hf Hf O Hf O Hf O O Hf O O O O Hf Hf Hf O O O O O Ti Be Be O Be O O O Be O Ti O Be O Be", "tags": "010111010010110100001001011111000111000000000101000011110111110111111000211212212211112222212211112211211212211121122121221121121222211211221221111111111111111111", "positions_angstrom": [[8.918, 8.432, 8.386], [2.969, 0.336, 12.203], [9.775, 1.052, 7.152], [7.943, 10.311, 10.204], [9.277, 8.012, 11.015], [5.496, 0.829, 11.057], [4.837, 8.443, 7.984], [8.521, 5.307, 11.031], [6.283, 1.078, 8.6], [0.777, 1.049, 6.565], [6.177, 8.062, 11.895], [5.702, 6.305, 5.556], [0.582, 0.371, 10.965], [4.926, 6.333, 9.896], [7.134, 6.383, 6.428], [1.316, 0.463, 12.423], [3.78, 4.45, 5.301], [2.109, 9.531, 5.44], [1.842, 8.138, 6.282], [5.511, 2.351, 7.954], [9.909, 8.134, 15.331], [2.535, 3.349, 7.254], [4.111, 5.93, 5.952], [8.718, 3.674, 10.582], [6.579, 3.515, 7.732], [2.645, 8.763, 16.564], [0.42, 1.533, 9.883], [3.268, 3.069, 13.986], [9.652, 6.405, 11.353], [8.256, 8.731, 9.873], [4.159, 5.885, 7.575], [8.142, 3.76, 7.454], [2.794, 3.078, 8.824], [9.023, 3.682, 14.094], [1.854, 5.272, 10.868], [6.706, 4.595, 15.71], [8.94, 2.442, 6.853], [2.239, 0.499, 6.138], [9.228, 8.556, 6.796], [8.087, 7.658, 6.026], [5.133, 6.892, 8.419], [8.111, 5.044, 6.428], [3.501, 2.99, 5.99], [4.367, 2.756, 9.023], [4.866, 2.257, 6.48], [10.302, 2.911, 10.546], [2.849, 6.98, 5.633], [4.321, 4.342, 11.829], [3.508, 9.333, 8.314], [3.264, 0.193, 7.42], [6.653, 6.576, 7.97], [2.259, 8.384, 7.85], [6.843, 8.069, 10.38], [2.896, 6.404, 11.382], [1.63, 4.197, 12.104], [4.205, 10.32, 11.248], [0.204, 7.961, 6.338], [2.358, 4.441, 9.583], [7.594, 2.433, 10.626], [5.56, 6.632, 12.306], [4.909, 9.076, 11.988], [0.05, 4.268, 14.46], [8.663, 4.085, 8.964], [6.855, 1.056, 10.146], [3.562, 9.813, 9.849], [9.225, 3.498, 12.469], [4.463, 5.865, 11.377], [1.901, 1.868, 9.374], [5.051, 1.034, 14.654], [9.102, 10.183, 6.543], [2.8, 1.732, 5.208], [9.939, 0.973, 8.772], [10.322, 8.014, 22.366], [4.702, 2.687, 18.651], [6.556, 1.223, 17.951], [6.822, 2.767, 22.368], [1.507, 5.239, 19.202], [1.575, 4.06, 22.74], [3.322, 1.291, 20.979], [5.166, 8.163, 18.274], [10.32, 9.266, 20.782], [3.322, 2.765, 22.366], [3.434, 10.291, 15.456], [10.106, 7.308, 18.888], [8.512, 10.04, 14.522], [9.517, 8.669, 13.462], [8.572, 1.621, 22.792], [3.322, 6.542, 20.98], [6.823, 6.541, 20.98], [8.57, 9.31, 22.74], [8.572, 5.429, 21.268], [4.964, 10.458, 19.247], [10.323, 6.544, 20.976], [1.571, 1.619, 22.79], [1.591, 2.852, 15.14], [8.822, 2.259, 14.795], [5.592, 3.669, 15.089], [10.315, 4.232, 18.48], [3.322, 8.015, 22.367], [5.071, 1.619, 22.792], [1.545, 0.096, 19.097], [0.044, 6.078, 17.311], [10.321, 1.293, 20.98], [10.424, 2.772, 16.85], [1.471, 7.953, 18.589], [5.072, 6.869, 22.792], [6.374, 9.988, 14.554], [6.821, 9.265, 20.784], [10.321, 4.016, 20.786], [8.716, 8.415, 17.974], [6.841, 9.78, 18.554], [10.354, 1.267, 18.601], [6.823, 8.014, 22.367], [3.4, 5.932, 17.353], [2.558, 3.523, 16.677], [5.068, 4.06, 22.741], [8.568, 4.061, 22.742], [1.845, 0.923, 15.218], [6.822, 1.292, 20.98], [1.289, 2.748, 18.951], [8.574, 6.869, 22.792], [5.072, 0.179, 21.267], [8.608, 0.129, 19.221], [0.9, 1.922, 12.991], [3.322, 4.016, 20.782], [3.033, 3.885, 18.556], [6.809, 3.092, 18.75], [1.57, 0.18, 21.265], [5.252, 5.214, 19.066], [5.072, 5.43, 21.268], [5.071, 9.31, 22.74], [8.57, 0.18, 21.267], [6.821, 4.014, 20.784], [0.674, 9.675, 13.166], [3.1, 9.398, 18.558], [1.57, 9.31, 22.738], [7.016, 9.582, 16.455], [8.89, 2.744, 18.958], [3.322, 9.264, 20.783], [10.322, 2.765, 22.368], [1.806, 6.892, 16.624], [1.571, 5.43, 21.268], [1.57, 6.869, 22.792], [1.597, 6.347, 14.795], [0.467, 6.015, 10.518], [6.161, 6.051, 16.248], [10.004, 6.596, 12.961], [8.929, 9.343, 16.295], [4.696, 2.624, 14.559], [3.159, 3.82, 12.666], [7.936, 4.771, 14.614], [9.467, 1.838, 16.068], [4.826, 8.934, 14.815], [9.734, 0.424, 16.787], [3.833, 0.424, 17.254], [4.909, 1.202, 18.166], [7.259, 8.615, 12.989], [5.133, 6.432, 17.715], [7.292, 3.944, 17.097], [0.432, 5.769, 14.075], [8.912, 5.599, 19.2], [0.321, 3.131, 12.165]]}, "structure_after_r2SCAN": {"cell_angstrom": [10.5, 10.5, 28.0], "elements": "O O Si O O O O O O O Si O O O Si Si O O Si Si O O Si Si O O Si O Si Si O Si Si Si Si Si O Si Si O Si O Si O O O O O Si O O O O O O Si O O O O O O O Si O O Si O O O O O Hf O O Hf O O O O O Hf Hf Hf O Hf O O O O Hf O O O Hf O O Hf Hf O O O O O O O Hf O O O Hf Hf Hf O O O O O O O O Hf O O O Hf Hf Hf O Hf O Hf O O Hf O O O O Hf Hf Hf O O O O O Ti Be Be O Be O O O Be O Ti O Be O Be", "tags": "010111010010110100001001011111000111000000000101000011110111110111111000211212212211112222212211112211211212211121122121221121121222211211221221111111111111111111", "positions_angstrom": [[8.918, 8.432, 8.386], [3.013, 0.266, 12.208], [9.775, 1.052, 7.152], [7.945, 10.279, 10.2], [9.31, 7.976, 11.004], [5.517, 0.778, 11.058], [4.837, 8.443, 7.984], [8.539, 5.273, 11.027], [6.283, 1.078, 8.6], [0.777, 1.049, 6.565], [6.204, 7.996, 11.868], [5.702, 6.305, 5.556], [0.634, 0.316, 10.924], [4.909, 6.349, 9.894], [7.134, 6.383, 6.428], [1.361, 0.396, 12.392], [3.78, 4.45, 5.301], [2.109, 9.531, 5.44], [1.842, 8.138, 6.282], [5.511, 2.351, 7.954], [10.009, 7.998, 15.229], [2.535, 3.349, 7.254], [4.111, 5.93, 5.952], [8.738, 3.636, 10.584], [6.579, 3.515, 7.732], [2.741, 8.618, 16.416], [0.448, 1.502, 9.872], [3.337, 2.95, 13.893], [9.681, 6.359, 11.323], [8.271, 8.702, 9.875], [4.159, 5.885, 7.575], [8.142, 3.76, 7.454], [2.794, 3.078, 8.824], [9.068, 3.581, 14.043], [1.876, 5.252, 10.862], [6.768, 4.478, 15.629], [8.94, 2.442, 6.853], [2.239, 0.499, 6.138], [9.228, 8.556, 6.796], [8.087, 7.658, 6.026], [5.133, 6.892, 8.419], [8.111, 5.044, 6.428], [3.501, 2.99, 5.99], [4.367, 2.756, 9.023], [4.866, 2.257, 6.48], [10.334, 2.886, 10.511], [2.849, 6.98, 5.633], [4.332, 4.3, 11.768], [3.508, 9.333, 8.314], [3.264, 0.193, 7.42], [6.653, 6.576, 7.97], [2.259, 8.384, 7.85], [6.877, 8.004, 10.356], [2.912, 6.378, 11.4], [1.656, 4.155, 12.076], [4.232, 10.264, 11.234], [0.204, 7.961, 6.338], [2.371, 4.445, 9.562], [7.606, 2.399, 10.61], [5.604, 6.562, 12.293], [4.917, 8.978, 11.902], [0.098, 4.154, 14.375], [8.663, 4.085, 8.964], [6.863, 1.029, 10.14], [3.55, 9.815, 9.838], [9.238, 3.422, 12.412], [4.477, 5.835, 11.37], [1.923, 1.852, 9.361], [5.135, 0.934, 14.577], [9.102, 10.183, 6.543], [2.8, 1.732, 5.208], [9.939, 0.973, 8.772], [10.442, 7.824, 22.25], [4.827, 2.52, 18.536], [6.679, 1.054, 17.823], [6.941, 2.576, 22.253], [1.614, 5.08, 19.087], [1.694, 3.87, 22.625], [3.441, 1.101, 20.863], [5.174, 8.009, 18.18], [10.44, 9.076, 20.667], [3.441, 2.575, 22.251], [3.519, 10.16, 15.336], [10.258, 7.12, 18.789], [8.614, 9.941, 14.469], [9.574, 8.588, 13.385], [8.692, 1.431, 22.677], [3.441, 6.352, 20.865], [6.942, 6.351, 20.865], [8.69, 9.12, 22.625], [8.692, 5.239, 21.152], [5.087, 10.307, 19.131], [10.442, 6.354, 20.861], [1.69, 1.429, 22.675], [1.655, 2.719, 15.068], [8.862, 2.152, 14.735], [5.663, 3.56, 14.985], [10.43, 4.061, 18.353], [3.442, 7.825, 22.252], [5.191, 1.429, 22.676], [1.66, -0.076, 18.983], [0.179, 5.911, 17.187], [10.441, 1.102, 20.864], [10.549, 2.622, 16.708], [1.609, 7.785, 18.452], [5.192, 6.679, 22.677], [6.478, 9.904, 14.525], [6.94, 9.075, 20.668], [10.44, 3.826, 20.67], [8.869, 8.243, 17.887], [6.965, 9.629, 18.462], [10.489, 1.087, 18.508], [6.943, 7.824, 22.252], [3.486, 5.737, 17.228], [2.692, 3.327, 16.578], [5.187, 3.87, 22.626], [8.688, 3.871, 22.627], [1.925, 0.791, 15.097], [6.942, 1.102, 20.865], [1.4, 2.59, 18.829], [8.694, 6.679, 22.677], [5.191, -0.011, 21.152], [8.725, -0.037, 19.111], [0.932, 1.863, 12.928], [3.441, 3.825, 20.667], [3.159, 3.727, 18.445], [6.931, 2.909, 18.639], [1.69, -0.01, 21.15], [5.323, 5.052, 18.961], [5.191, 5.24, 21.153], [5.191, 9.119, 22.625], [8.69, -0.01, 21.152], [6.941, 3.824, 20.669], [0.725, 9.593, 13.105], [3.236, 9.218, 18.429], [1.689, 9.12, 22.623], [7.128, 9.378, 16.396], [9.008, 2.575, 18.823], [3.442, 9.074, 20.668], [10.442, 2.575, 22.253], [1.928, 6.74, 16.49], [1.69, 5.24, 21.153], [1.69, 6.679, 22.677], [1.704, 6.176, 14.671], [0.489, 5.98, 10.475], [6.232, 5.935, 16.159], [10.065, 6.507, 12.917], [9.046, 9.178, 16.228], [4.757, 2.512, 14.469], [3.195, 3.759, 12.622], [7.994, 4.681, 14.544], [9.559, 1.685, 15.973], [4.942, 8.831, 14.71], [9.831, 0.282, 16.695], [3.951, 0.26, 17.133], [5.03, 1.039, 18.048], [7.298, 8.573, 12.932], [5.195, 6.278, 17.623], [7.365, 3.81, 16.999], [0.493, 5.646, 13.987], [9.04, 5.426, 19.082], [0.359, 3.09, 12.128]]}, "run_times": ["melt and quench of 2 cells with the learned potential PET-MAD, 64 runs (162 atoms): 3,351 to 7,059 s each on 4 vCPUs (AMD EPYC).", "r²SCAN relaxation, 128 runs (162 atoms): 124 to 1,234 s each on 16 vCPUs (AMD EPYC, Intel Xeon).", "HSE06 single point, 4 runs (162 atoms): 381 to 1,154 s each on 16 vCPUs (AMD EPYC, Intel Xeon)."]}